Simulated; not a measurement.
{"formula": "Fe3Pd5", "space_group": "Cmmm", "property": "phonon spectrum", "method": {"name": "harmonic phonons by finite displacements in r²SCAN", "program": "The DFT code for the forces and phonopy 4.13 for the interpolation, with our own scripts for the force constants and sums", "known_error": "In our tests on crystals that r²SCAN makes magnetic metals, the highest optical frequency at Γ, without any longitudinal shift, was typically 4% from the measured one and at worst 19% (12 crystals), but it gave a stable ferromagnet (hcp Co) a large imaginary mode in two programs."}, "notes": ["The force constants are from frozen waves at 8 distinct wavevectors, on a superlattice that is at least 13 Å across.", "The electrons are smeared by 0.15 eV, which weakens any anomaly that comes from the Fermi surface.", "The sums over the modes are given whether or not the crystal survives to each temperature, and leave out anharmonicity, thermal expansion, the electrons' part and the spins' part.", "The k-points can move a metal's low modes far: in our tests a denser mesh raised one by half in one metal, and made a large imaginary one real in another.", "An instability that the Fermi surface causes between the calculated wavevectors could be missed, as could a weak one to a uniform strain.", "The Debye temperature is that of a Debye spectrum with the same mean frequency, and can lie far from the usual one, which rests on the sound waves.", "The dispersion's lines are in the reciprocal axes of the conventional cell, and run from Γ up to the wave that doubles the primitive cell. A point with * is interpolated, which is least sure for the lowest branches, and can make a real mode imaginary.", "Wavevectors q are in the reciprocal axes of the conventional cell.", "The remaining notes are on the crystal's structure and ground state.", "r²SCAN puts the magnetic metals Cr, Fe and Co too low in energy beside many of their compounds, so one that has been made can seem unstable, most of all where that element is among its competing phases.", "r²SCAN can give a metal moments that are too large, or that the real one lacks, and can choose the wrong order."], "caution": "The crystal's structure or ground state is in some doubt; see the notes after the results.", "structure": {"cell": {"a": 7.594, "b": 7.77, "c": 3.816}, "sites": [["Fe", "2a", 0, 0, 0], ["Fe", "4j", 0, 0.2532, 0.5], ["Pd", "2b", 0.5, 0, 0], ["Pd", "4e", 0.25, 0.25, 0], ["Pd", "4h", 0.2368, 0, 0.5]], "relaxed_in": "r²SCAN", "starting_structure": "a calculated one, made by putting other elements into a structure from the Materials Project or the Crystallography Open Database and relaxing it with the learned potential PET-OMat"}, "values": {"has_imaginary_modes": false, "highest_frequency_cm-1": 258, "optical_frequencies_at_gamma_cm-1": [60, 118, 126, 128, 138, 139, 139, 145, 153, 155, 167, 169, 169, 171, 181, 192, 203, 220, 224, 228, 232], "frequencies_at_zone_boundary_cm-1": {"q = (1, 0, 1/2)": [30, 65, 88, 121, 122, 126, 131, 132, 135, 137, 137, 144, 159, 173, 174, 177, 186, 186, 191, 200, 205, 210, 221, 236], "q = (0, 0, 1/2)": [33, 49, 74, 90, 95, 111, 115, 117, 120, 120, 128, 138, 155, 165, 167, 172, 186, 188, 188, 209, 213, 214, 227, 258], "q = (1/2, 1/2, 0)": [60, 63, 82, 92, 114, 117, 126, 132, 140, 147, 154, 155, 162, 162, 168, 169, 189, 196, 203, 204, 209, 211, 220, 234], "q = (1/2, 1/2, 1/2)": [80, 81, 82, 87, 98, 103, 111, 125, 132, 141, 143, 146, 160, 165, 170, 174, 180, 183, 197, 206, 210, 213, 228, 243], "q = (1, 0, 0)": [87, 88, 94, 98, 113, 116, 126, 133, 134, 144, 151, 164, 165, 176, 176, 176, 185, 191, 192, 203, 206, 210, 212, 234]}, "dispersion_cm-1": {"(ζ, 0, 0)": {"ζ = 0": [0, 0, 0, 60, 118, 126, 128, 138, 139, 139, 145, 153, 155, 167, 169, 169, 171, 181, 192, 203, 220, 224, 228, 232], "ζ = 1/4*": [30, 33, 53, 68, 113, 127, 127, 140, 140, 145, 146, 147, 159, 159, 170, 176, 180, 182, 190, 202, 219, 222, 226, 232], "ζ = 1/2*": [56, 62, 86, 98, 104, 117, 128, 131, 142, 144, 147, 158, 159, 167, 173, 183, 185, 186, 192, 197, 214, 218, 221, 232], "ζ = 3/4*": [78, 85, 93, 104, 105, 118, 125, 134, 138, 138, 150, 162, 169, 170, 175, 176, 190, 190, 193, 202, 206, 213, 215, 233], "ζ = 1": [87, 88, 94, 98, 113, 116, 126, 133, 134, 144, 151, 164, 165, 176, 176, 176, 185, 191, 192, 203, 206, 210, 212, 234]}, "(0, ζ, 0)": {"ζ = 0": [0, 0, 0, 60, 118, 126, 128, 138, 139, 139, 145, 153, 155, 167, 169, 169, 171, 181, 192, 203, 220, 224, 228, 232], "ζ = 1/4*": [29, 29, 52, 67, 120, 123, 126, 128, 138, 138, 147, 155, 160, 166, 171, 173, 180, 181, 190, 204, 219, 222, 225, 232], "ζ = 1/2*": [56, 57, 86, 99, 108, 118, 124, 126, 128, 136, 151, 165, 169, 170, 173, 175, 179, 184, 197, 204, 217, 217, 217, 232], "ζ = 3/4*": [76, 83, 95, 101, 109, 119, 122, 130, 134, 139, 152, 161, 164, 175, 175, 179, 181, 188, 203, 204, 207, 210, 214, 233], "ζ = 1": [87, 88, 94, 98, 113, 116, 126, 133, 134, 144, 151, 164, 165, 176, 176, 176, 185, 191, 192, 203, 206, 210, 212, 234]}, "(0, 0, ζ)": {"ζ = 0": [0, 0, 0, 60, 118, 126, 128, 138, 139, 139, 145, 153, 155, 167, 169, 169, 171, 181, 192, 203, 220, 224, 228, 232], "ζ = 1/8*": [30, 33, 51, 58, 105, 126, 128, 132, 138, 141, 144, 150, 153, 161, 162, 168, 172, 188, 195, 208, 219, 222, 225, 237], "ζ = 1/4*": [48, 62, 62, 83, 97, 105, 122, 127, 132, 138, 140, 142, 149, 152, 160, 169, 176, 197, 199, 215, 216, 217, 218, 246], "ζ = 3/8*": [39, 60, 83, 83, 83, 111, 118, 123, 126, 129, 132, 140, 141, 156, 164, 174, 183, 191, 198, 212, 212, 214, 224, 255], "ζ = 1/2": [33, 49, 74, 90, 95, 111, 115, 117, 120, 120, 128, 138, 155, 165, 167, 172, 186, 188, 188, 209, 213, 214, 227, 258]}}, "density_of_states": {"bin_width_cm-1": 20, "percent_of_modes": [0, 1, 3, 7, 7, 8, 13, 15, 14, 13, 13, 6, 2]}, "mean_frequency_cm-1": 153, "mean_frequency_by_element_cm-1": {"Fe": 164, "Pd": 146}, "debye_temperature_of_the_mean_frequency_K": 293, "widest_gap_cm-1": 0, "zero_point_energy_meV_per_atom": 28.4, "vibrational_free_energy_meV_per_atom": {"50 K": 28, "100 K": 24, "200 K": 4, "298 K": -27, "600 K": -165, "1000 K": -408}, "vibrational_entropy_J_per_K_mol_atoms": {"50 K": 3.3, "100 K": 11.7, "200 K": 25.6, "298 K": 34.8, "600 K": 51.8, "1000 K": 64.5}, "isochoric_heat_capacity_J_per_K_mol_atoms": {"50 K": 7.4, "100 K": 16.8, "200 K": 22.4, "298 K": 23.7, "600 K": 24.6, "1000 K": 24.8}, "isochoric_specific_heat_at_298_K_J_per_g_K": 0.271, "mean_on_site_force_constant_N_per_m": {"Fe": 94, "Pd": 151}, "rms_displacement_along_one_axis_at_298_K_Å": {"Fe": 0.087, "Pd": 0.076}, "rms_displacement_along_one_axis_at_0_K_Å": {"Fe": 0.045, "Pd": 0.036}, "rms_displacement_by_axis_at_298_K_Å": {"Fe": {"a": 0.074, "b": 0.092, "c": 0.094}, "Pd": {"a": 0.083, "b": 0.071, "c": 0.074}}}, "ground_state": {"method": "r²SCAN", "program": "dft", "energy_above_hull_meV_per_atom": 18, "magnetic_order": "ferromagnetic"}, "notes_on_the_results": {"notes": ["The zone's boundary is listed only where a wave doubles the cell. The softest mode there has 74% of its kinetic energy on Pd and 26% on Fe. Fe moves furthest.", "The spectrum has no gap wider than 6 cm⁻¹.", "The forces are those of its calculated ferromagnetic order at 0 K.", "The remaining notes are on the crystal's structure and ground state.", "Another structure of this formula, one from Alexandria in space group P4/mmm, lies 14 meV per atom below the crystal."]}, "run_times": {"this_property": ["r²SCAN single point, 54 runs (spin-polarised): from 39 s (8 atoms, 1,024 k-points) to 14 min (32 atoms, 256 k-points) on 16 vCPUs, summing to 4.1 h.", "phonopy, phonon spectrum and thermal properties from given force constants (8 atoms): 2 s on 4 vCPUs (AMD EPYC).", "phonopy, phonon density of states from given force constants (8 atoms): 2 s on 4 vCPUs (AMD EPYC).", "phonopy, phonon dispersion from given force constants (8 atoms): 1 s on 4 vCPUs (AMD EPYC).", "Together these used 65 vCPU-hours."]}}